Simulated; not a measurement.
{"material": "amorphous Pr₀.₇Al₀.₃O₁.₅ on 4H-SiC", "family": "amorphous insulators on GaN and silicon carbide", "design": {"channel": "4H-SiC", "host": "Pr", "guest": "Al", "share": 0.3, "nitrogen": 0}, "what": "one cell of amorphous Pr₀.₇Al₀.₃O₁.₅", "formula": "Al12Pr28O60", "method": "Quenched from the melt with the learned potential PET-MAD, which also gave the vibrations, and relaxed with its cell in r²SCAN (our DFT code). The gap with vibrations is from one snapshot, so its difference from the gap at rest is noisy. A gap is at Γ. It passes over one filled level for every 20 anions, and up to as many empty ones that are spread over fewer than ten atoms. The optical permittivity is from r²SCAN in VASP.", "check_against_measurements": {"summary": "Barriers for holes were compared with 18 photoemission values from three groups, mostly of simple oxides on GaN. A change of insulator within one group's values was 0.63 eV off, against 1.03 eV for predicting no change, but among the metal oxides alone it was hardly better than predicting no change. Barriers for electrons failed the same check (1.6 eV off, no better than no change), and oxynitrides, the interface's own dipole and the other properties are unchecked.", "properties": {"barrier for holes": {"bar": "missed, with an error in a change of 0.63 eV, where 0.5 was allowed and predicting no change gives 1.03", "least_change_taken_as_resolved": "0.65 eV"}}, "failed": {"barrier for electrons": "an error in a change of 1.63 eV, against a bar of 0.50 and 1.60 for predicting no change"}}, "known_limit": "Against 12 measured cases on GaN and SiC, ten of this method's conduction edges were within about 0.8 eV, as often high as low. MgO's was about 3 eV too low, and that of an oxide of Al and Ti 1.5 eV too high. So a change in the barrier for electrons between insulators was no better than predicting none. Where our DFT code holds a lanthanide's 4f shell in the core, it uses pslibrary's PAW files with an added f projector. That projector was set by agreement with VASP, so a repeat in VASP isn't wholly independent.", "caveats": ["The learned potential treated Pr as La. DFT has Pr with its 4f shell in the core, so the edges leave out any 4f levels.", "By our own rule, a cell is partly crystallised if its cations' strongest Bragg peak is over half a perfect crystal's. Glassy ones have 0.15 to 0.4 of it, and some lie between.", "The hybrid's gaps of these glasses can miss those of real films by about 2 eV either way. Silica's is 9.9 eV against a measured 8.9 (Afanas'ev and Stesmans, 2000), and MgO's barriers on GaN are 2.3 eV for holes and 0.1 for electrons, against a measured 1.2 and 2.8 (Supardan and colleagues, 2019)."], "quench_ps": 13.8, "partly_crystallised": false, "density_g_cm3": 5.726, "optical_permittivity_zz": 3.85, "gap_ev": {"r2scan": 3.894, "hse06": 4.843, "dielectric_dependent_pbe0": 5.666, "dielectric_dependent_pbe0_with_vibrations": 5.408}, "cations": {"Al": {"anions_around": 4.083, "median_bond_angstrom": 1.767}, "Pr": {"anions_around": 7.107, "median_bond_angstrom": 2.489}}, "largest_force_left_ev_angstrom": 0.018, "structure_from_learned_potential": {"lattice_angstrom": [[11.621, 0.0, 0.0], [0.0, 11.621, 0.0], [0.0, 0.0, 11.621]], "sites_fractional": [["O", 0.3327, 0.5321, 0.3914], ["Pr", 0.8555, 0.9893, 0.4654], ["O", 0.2075, 0.8023, 0.5555], ["O", 0.3043, 0.1176, 0.669], ["Pr", 0.5536, 0.4779, 0.4606], ["Pr", 0.8457, 0.6082, 0.4672], ["O", 0.6174, 0.3223, 0.8269], ["Pr", 0.4574, 0.537, 0.87], ["O", 0.1073, 0.0347, 0.485], ["O", 0.6578, 0.1175, 0.4323], ["Al", 0.7201, 0.1657, 0.1208], ["O", 0.0734, 0.6222, 0.4699], ["Pr", 0.5094, 0.2444, 0.9664], ["O", 0.765, 0.9405, 0.6308], ["O", 0.8338, 0.8875, 0.0125], ["Al", 0.1422, 0.619, 0.1072], ["Al", 0.2953, 0.8289, 0.1908], ["Pr", 0.2079, 0.0757, 0.2069], ["O", 0.4618, 0.2824, 0.4822], ["Pr", 0.5637, 0.972, 0.3093], ["O", 0.1583, 0.0072, 0.848], ["O", 0.7326, 0.4581, 0.3567], ["Pr", 0.9499, 0.3239, 0.9819], ["Al", 0.5415, 0.7678, 0.0869], ["O", 0.8112, 0.2847, 0.1139], ["O", 0.8551, 0.3542, 0.8143], ["O", 0.9429, 0.8117, 0.5146], ["O", 0.6291, 0.6589, 0.1453], ["O", 0.5123, 0.4437, 0.2731], ["Pr", 0.7468, 0.1772, 0.7503], ["Pr", 0.0634, 0.1017, 0.6888], ["O", 0.5875, 0.2215, 0.1668], ["Al", 0.9446, 0.5779, 0.1587], ["O", 0.3557, 0.3292, 0.8427], ["O", 0.4935, 0.4468, 0.0439], ["O", 0.0751, 0.5049, 0.1876], ["O", 0.9158, 0.8082, 0.7945], ["O", 0.9744, 0.1621, 0.3365], ["O", 0.426, 0.9088, 0.6994], ["Pr", 0.7993, 0.8177, 0.1974], ["Pr", 0.0127, 0.4077, 0.6808], ["Al", 0.0981, 0.1766, 0.4325], ["Al", 0.9392, 0.0759, 0.2115], ["O", 0.7256, 0.8653, 0.3748], ["O", 0.8816, 0.1687, 0.5911], ["O", 0.487, 0.8734, 0.4659], ["Pr", 0.4137, 0.263, 0.2783], ["O", 0.681, 0.9114, 0.8341], ["Pr", 0.8607, 0.6373, 0.8892], ["Pr", 0.3137, 0.9683, 0.5055], ["O", 0.4171, 0.0709, 0.8796], ["O", 0.0271, 0.1133, 0.0914], ["O", 0.9745, 0.9318, 0.2525], ["O", 0.2015, 0.4754, 0.6068], ["O", 0.3966, 0.0752, 0.3305], ["O", 0.861, 0.5072, 0.0571], ["O", 0.0813, 0.2608, 0.8224], ["Pr", 0.0859, 0.7944, 0.3712], ["Al", 0.4326, 0.0584, 0.7303], ["O", 0.3205, 0.2006, 0.1006], ["O", 0.6683, 0.595, 0.854], ["O", 0.2477, 0.9131, 0.0741], ["Al", 0.8188, 0.9202, 0.7707], ["O", 0.0105, 0.6883, 0.0694], ["O", 0.4644, 0.4935, 0.6527], ["Pr", 0.3168, 0.629, 0.5734], ["O", 0.2207, 0.6974, 0.2067], ["Al", 0.5787, 0.1988, 0.5317], ["Pr", 0.0299, 0.9117, 0.9657], ["O", 0.6751, 0.3146, 0.5689], ["Pr", 0.1346, 0.4503, 0.3996], ["O", 0.5501, 0.1235, 0.6602], ["O", 0.2389, 0.5707, 0.0048], ["O", 0.1433, 0.7677, 0.8725], ["Pr", 0.6037, 0.8263, 0.6108], ["O", 0.8996, 0.0427, 0.8112], ["O", 0.8923, 0.6546, 0.2743], ["Pr", 0.817, 0.2836, 0.4193], ["O", 0.881, 0.579, 0.6766], ["Pr", 0.6768, 0.4536, 0.1532], ["O", 0.201, 0.2396, 0.3384], ["O", 0.6563, 0.6322, 0.5512], ["O", 0.4396, 0.7891, 0.2009], ["O", 0.0555, 0.5491, 0.8323], ["O", 0.1143, 0.263, 0.556], ["Pr", 0.2402, 0.1789, 0.9146], ["Pr", 0.0458, 0.7272, 0.6629], ["Pr", 0.6948, 0.4704, 0.7114], ["Al", 0.7011, 0.9556, 0.9758], ["O", 0.7871, 0.0636, 0.2094], ["Al", 0.1821, 0.6198, 0.8721], ["O", 0.6939, 0.1087, 0.9812], ["O", 0.2456, 0.902, 0.3125], ["O", 0.9423, 0.4224, 0.4804], ["O", 0.4522, 0.7236, 0.9746], ["Pr", 0.33, 0.3226, 0.6444], ["Pr", 0.4007, 0.5736, 0.1848], ["O", 0.6153, 0.8992, 0.089], ["Pr", 0.3275, 0.8584, 0.8779], ["O", 0.3012, 0.6403, 0.7793]]}, "structure_after_r2scan": {"lattice_angstrom": [[11.791, -0.026, -0.104], [-0.026, 11.127, -0.094], [-0.104, -0.094, 11.561]], "sites_fractional": [["O", 0.3483, 0.5556, 0.3896], ["Pr", 0.8533, 0.9876, 0.459], ["O", 0.2106, 0.8075, 0.5622], ["O", 0.3059, 0.1266, 0.6768], ["Pr", 0.5476, 0.4857, 0.4583], ["Pr", 0.843, 0.621, 0.4581], ["O", 0.6199, 0.3043, 0.8172], ["Pr", 0.4738, 0.5432, 0.8708], ["O", 0.1142, 0.0306, 0.4891], ["O", 0.6755, 0.1014, 0.4444], ["Al", 0.7026, 0.1529, 0.1569], ["O", 0.0494, 0.6387, 0.4416], ["Pr", 0.5215, 0.2447, 0.9675], ["O", 0.7706, 0.9486, 0.6359], ["O", 0.8391, 0.8884, 0.0129], ["Al", 0.1426, 0.6244, 0.1153], ["Al", 0.289, 0.8517, 0.1904], ["Pr", 0.1746, 0.1003, 0.1893], ["O", 0.4504, 0.3021, 0.4862], ["Pr", 0.5688, 0.9506, 0.3197], ["O", 0.1593, 0.01, 0.8472], ["O", 0.7219, 0.4709, 0.3715], ["Pr", 0.9015, 0.254, 0.95], ["Al", 0.5359, 0.7844, 0.0856], ["O", 0.7763, 0.2837, 0.1917], ["O", 0.8448, 0.3452, 0.7803], ["O", 0.9512, 0.8264, 0.5271], ["O", 0.6055, 0.6699, 0.1615], ["O", 0.5102, 0.4293, 0.2669], ["Pr", 0.735, 0.166, 0.7006], ["Pr", 0.0634, 0.0924, 0.6887], ["O", 0.5576, 0.1565, 0.1788], ["Al", 0.949, 0.5445, 0.1395], ["O", 0.3643, 0.3442, 0.8411], ["O", 0.5103, 0.4443, 0.0427], ["O", 0.0833, 0.5037, 0.1946], ["O", 0.9225, 0.8077, 0.7973], ["O", 0.9817, 0.1551, 0.3327], ["O", 0.4209, 0.9028, 0.704], ["Pr", 0.7982, 0.8023, 0.1896], ["Pr", 0.0049, 0.3955, 0.6707], ["Al", 0.0996, 0.1774, 0.4371], ["Al", 0.9274, 0.0642, 0.2141], ["O", 0.7313, 0.8353, 0.3766], ["O", 0.8979, 0.172, 0.5769], ["O", 0.4754, 0.8425, 0.4725], ["Pr", 0.4106, 0.252, 0.2804], ["O", 0.6861, 0.93, 0.8354], ["Pr", 0.8793, 0.6127, 0.8782], ["Pr", 0.3237, 0.9816, 0.5124], ["O", 0.4199, 0.0761, 0.8842], ["O", 0.9983, 0.107, 0.0869], ["O", 0.9714, 0.9173, 0.252], ["O", 0.2004, 0.51, 0.5949], ["O", 0.4562, 0.094, 0.4058], ["O", 0.8763, 0.4596, 0.0333], ["O", 0.069, 0.256, 0.8261], ["Pr", 0.0993, 0.8246, 0.3855], ["Al", 0.4328, 0.0607, 0.7348], ["O", 0.3026, 0.2138, 0.0998], ["O", 0.6813, 0.5914, 0.859], ["O", 0.2281, 0.9228, 0.0705], ["Al", 0.8249, 0.9233, 0.7768], ["O", 0.0067, 0.6734, 0.0609], ["O", 0.4751, 0.5047, 0.6587], ["Pr", 0.3422, 0.6567, 0.5785], ["O", 0.2163, 0.7158, 0.2154], ["Al", 0.5558, 0.1818, 0.5064], ["Pr", 0.0323, 0.9036, 0.9643], ["O", 0.6628, 0.3072, 0.5534], ["Pr", 0.1381, 0.4654, 0.4016], ["O", 0.54, 0.1059, 0.6422], ["O", 0.2421, 0.5776, 0.0143], ["O", 0.1438, 0.7626, 0.868], ["Pr", 0.6065, 0.8322, 0.6219], ["O", 0.8963, 0.06, 0.818], ["O", 0.8516, 0.607, 0.233], ["Pr", 0.8113, 0.2873, 0.406], ["O", 0.8841, 0.5741, 0.6649], ["Pr", 0.6869, 0.4736, 0.1681], ["O", 0.2064, 0.2351, 0.3442], ["O", 0.6611, 0.6402, 0.5646], ["O", 0.4326, 0.8173, 0.1923], ["O", 0.0683, 0.543, 0.8143], ["O", 0.129, 0.2673, 0.5616], ["Pr", 0.2445, 0.1973, 0.9056], ["Pr", 0.0542, 0.7134, 0.6592], ["Pr", 0.6934, 0.4692, 0.7017], ["Al", 0.7131, 0.9658, 0.9804], ["O", 0.7815, 0.0423, 0.2301], ["Al", 0.1913, 0.6119, 0.872], ["O", 0.7189, 0.1262, 0.0041], ["O", 0.2577, 0.9474, 0.3071], ["O", 0.9499, 0.4196, 0.4655], ["O", 0.456, 0.7347, 0.9693], ["Pr", 0.3284, 0.3418, 0.6407], ["Pr", 0.4057, 0.5817, 0.1866], ["O", 0.6278, 0.9059, 0.0911], ["Pr", 0.3194, 0.8604, 0.8775], ["O", 0.3113, 0.6435, 0.7867]]}, "run_times": ["r²SCAN and HSE06 on the channel's crystal in our DFT code (8 atoms): 8 s on 16 vCPUs (Intel Xeon).", "melt, quench and vibrations of the glass with PET-MAD, 6 runs (100 atoms): 1,704 to 2,248 s each on 4 vCPUs (AMD EPYC).", "r²SCAN relaxation of the glass in our DFT code, 6 runs (100 atoms): 174 to 504 s each on 16 vCPUs (AMD EPYC).", "levels of the glass in our DFT code, once with HSE06 and twice with dielectric-dependent PBE0, 6 runs (100 atoms): 369 to 970 s each on 16 vCPUs (AMD EPYC, Intel Xeon).", "melt and quench of the insulator on the channel with PET-MAD, 10 runs (280 atoms): 522 to 3,411 s each on 16 vCPUs (AMD EPYC, Intel Xeon).", "r²SCAN relaxation of the stack in our DFT code, 10 runs (376 atoms): 216 to 668 s each on 16 vCPUs (AMD EPYC, Intel Xeon)."]}